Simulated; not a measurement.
{"formula": "Nb3Sb3O13", "space_group": "Cm", "property": "band gap", "method": {"name": "HSE06, without phonons or spin–orbit coupling, but for the values that name the coupling", "program": "dft", "known_error": "In our tests on 25 oxides of early transition metals to which it gave 2 to 4 eV, HSE06 missed the measured gap, mostly an edge of absorption, by 0.4 eV on average, and was usually too wide."}, "notes": ["The change that spin–orbit coupling makes to the gap is from HSE06 made self-consistent with it.", "Coordinates of k are in the reciprocal axes of the conventional cell."], "values": {"band_gap_eV": 3.91, "gap_type": "indirect", "valence_top_at": "zone-boundary point k = (1, 0, −0.5)", "conduction_bottom_at": "zone-boundary point k = (1, 0, 0)", "least_direct_gap_eV": 3.97, "least_direct_gap_at": "zone-boundary point k = (1, 0, 0)", "band_gap_with_spin_orbit_eV": 3.9, "least_direct_gap_with_spin_orbit_eV": 3.96}, "structure": {"cell": {"a": 13.012, "b": 7.399, "c": 7.472, "beta": 124.83}, "sites": [["Nb", "2a", 0, 0, 0], ["Nb", "4b", 0.2497, 0.2487, 0.5287], ["Sb", "2a", 1.0031, 0, 0.5086], ["Sb", "4b", 0.2533, 0.2625, 0.0884], ["O", "2a", 0.0632, 0, 0.8129], ["O", "2a", 0.3035, 0, 0.5558], ["O", "2a", 0.6778, 0, 0.9969], ["O", "2a", 0.7027, 0, 0.4576], ["O", "2a", 0.9487, 0, 0.1988], ["O", "4b", 0.1228, 0.1908, 0.565], ["O", "4b", 0.1414, 0.1891, 0.1838], ["O", "4b", 0.3707, 0.3137, 0.416], ["O", "4b", 0.3815, 0.3154, 0.8192]], "relaxed_in": "r²SCAN", "starting_structure": "a calculated one from the Materials Project"}, "ground_state": {"method": "r²SCAN", "program": "dft", "energy_above_hull_meV_per_atom": 30, "band_gap_eV": 3.15, "band_gap_with_spin_orbit_eV": 3.14, "magnetic_order": "none"}, "run_times": {"this_property": ["HSE06 single point with band energies, 2 runs (19 atoms, 16 k-points): 28 s (bands at 1 k-point) and 39 s (bands at 4 k-points) on 16 vCPUs (AMD EPYC).", "HSE06+SOC single point with band energies (19 atoms, 16 k-points, bands at 1 k-point): 2.1 min on 32 vCPUs (AMD EPYC).", "Together these used 85 vCPU-minutes."]}}